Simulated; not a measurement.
{"formula": "Ba4Au3In", "space_group": "Pmm2", "property": "Bader charges", "method": {"name": "r²SCAN, with Bader's analysis of the density", "program": "our DFT code", "known_error": "In our tests on over 100 crystals, our DFT code's and VASP's mean charges of an element differed by 0.01 e in the median, and by about 0.3 e at most, in perchlorates, where our DFT code's match a calculation with all the electrons."}, "notes": ["Sites are numbered by element in the order of the structure's list, and are given only where an element's atoms differ by 0.05 e or more.", "A Bader charge is not an oxidation state: in a salt it's usually smaller, and in an alloy it also counts how the atoms share the space.", "Our own script averages the atoms' charges, and gives any maximum of the density on a bond between two like atoms of a non-metal or metalloid to those atoms.", "Electrons between the atoms, as in an electride, count as an atom's unless the density has a maximum there.", "The values leave out spin–orbit coupling."], "structure": {"cell": {"a": 4.57, "b": 5.052, "c": 12.282}, "sites": [["Ba", "1a", 0, 0, 0], ["Ba", "1b", 0, 0.5, 0.2931], ["Ba", "1c", 0.5, 0, 0.5104], ["Ba", "1d", 0.5, 0.5, 0.7717], ["Au", "1a", 0, 0, 0.7154], ["Au", "1b", 0, 0.5, 0.5678], ["Au", "1c", 0.5, 0, 0.2098], ["In", "1d", 0.5, 0.5, 0.0799]], "relaxed_in": "r²SCAN", "starting_structure": "a calculated one from the Alexandria database"}, "values": {"mean_charges_e": {"Ba": 1.17, "Au": -1.27, "In": -0.86}, "charges_of_unlike_sites_e": {"Ba1": 1.14, "Ba2": 1.16, "Ba3": 1.19, "Ba4": 1.19, "Au1": -1.2, "Au2": -1.21, "Au3": -1.41}, "mean_basin_volumes_Å3": {"Ba": 31.6, "Au": 38.9, "In": 40.3}}, "ground_state": {"method": "r²SCAN", "program": "our DFT code", "energy_above_hull_meV_per_atom": 43, "magnetic_order": "none"}, "run_times": {"this_property": ["Our DFT code, r²SCAN single point with Bader charges (8 atoms, 336 k-points): 55 s on 4 vCPUs (AMD EPYC)."]}}